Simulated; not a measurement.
{"formula": "Ag3Mn2Br8", "space_group": "C2/m", "property": "band gap", "method": {"name": "HSE06, without phonons or spin–orbit coupling", "program": "dft", "known_error": "In our tests HSE06 and r²SCAN disagreed on which magnets are half-metals, as on Co₂MnSi and Co₂FeSi, and we have no test of one spin's gap against measurement."}, "notes": ["HSE06 exaggerates a metal's splitting of the spins, and can make a half-metal of one that really has no such gap, or no moments.", "The calculation keeps the crystal's symmetry, so it could miss a gap that needs orbitals or charges to order, or atoms to pair.", "The remaining notes are on the crystal's structure and ground state.", "r²SCAN+U+rVV10 can choose the wrong magnetic order, or give one to a crystal that really has none."], "caution": "The crystal's structure or ground state is in some doubt; see the notes after the results.", "values": {"band_gap_eV": 0.0, "gap_of_one_spin_eV": 3.72, "sizes_of_the_largest_moments_within_atomic_spheres_μB": {"Mn": 4.39, "Ag": 0.26}}, "structure": {"cell": {"a": 13.286, "b": 7.847, "c": 7.045, "beta": 92.9}, "sites": [["Ag", "2a", 0, 0, 0], ["Ag", "4h", 0, 0.2388, 0.5], ["Mn", "4i", 0.2071, 0, 0.32], ["Br", "4i", 0.139, 0, 0.6522], ["Br", "4i", 0.3927, 0, 0.3189], ["Br", "8j", 0.1208, 0.2463, 0.1531]], "relaxed_in": "r²SCAN+U+rVV10 (U = 1.7 eV on Mn)", "starting_structure": "a calculated one from the Alexandria database"}, "ground_state": {"method": "r²SCAN+U+rVV10", "program": "dft", "energy_above_hull_meV_per_atom": 79, "band_gap_eV": 0.0, "magnetic_order": "ferromagnetic"}, "notes_on_the_results": {"notes": ["The bands touch, cross or nearly do, so any gap is under 0.05 eV.", "The band edges aren't followed once the gap has closed, so how far the bands overlap or have crossed is unknown.", "It is a half-metal in HSE06: the minority spin has a gap of 3.72 eV, with the Fermi level about 0.2 eV above the gap's lower edge.", "In r²SCAN+U+rVV10 it is a half-metal too.", "The remaining notes are on the crystal's structure and ground state.", "The crystal comes out as a metal with its U, which suits insulators: a U favours moments, and an order of charges or orbitals that would open a gap can be missed."]}, "run_times": {"this_property": ["HSE06 single point with band energies (13 atoms, 50 k-points, bands at 12 k-points, spin-polarised): 63 s on 16 vCPUs (AMD EPYC).", "HSE06 single point with band energies (13 atoms, 50 k-points, bands at 12 k-points, spin-polarised): 75 s on 32 vCPUs (Intel Xeon).", "PBEsol+U single point, 2 runs (13 atoms, 9 k-points, spin-polarised): 13 to 14 s each on 4 vCPUs (Intel Xeon).", "PBEsol+U search for the lowest filling of the orbitals (13 atoms, 9 k-points, spin-polarised, light settings): 35 s on 4 vCPUs (Intel Xeon).", "Together these used 61 vCPU-minutes."]}}